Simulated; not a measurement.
{"formula": "FePt2", "space_group": "C2/m", "property": "magnetocrystalline anisotropy and orbital moments", "method": {"name": "r²SCAN with spin–orbit coupling, in the projected form, by second variation, summed by tetrahedra", "program": "dft", "known_error": "On 20 ferromagnetic metals in our tests, given their measured structures and orders, it had the measured easy direction for 16 and the anisotropy constant within a factor of two for 10, but another order can reverse its sign. r²SCAN has no unique form for spins that can tilt. On 60 random magnets with small cells, in the DFT code but with smearing, older PAW data and coarser k-meshes, the spin–orbit part in its multicollinear form, which we trust less, differed from the projected form's by a median of 21%, and had the other sign for 6. In the projected form, second variation came within 10% of self-consistent runs for 56 of the 58 of those that had both."}, "notes": ["These values belong to the calculated collinear order, which may well not be the real one, and another order would have others.", "The anisotropy field is 2K/M, the magnetic hardness is √(K/μ₀M²), and the bound on the energy product is for a coercivity as large as that field.", "With so heavy an element, second variation can be a third off a self-consistent result.", "The anisotropy is for 0 K, and includes the dipolar energy. We haven't tested the orbital moments against measurements.", "An element's sites are numbered as they come in the structure.", "The remaining notes are on the crystal's structure and ground state.", "r²SCAN puts the magnetic metals Cr, Fe and Co too low in energy beside many of their compounds, so one that has been made can seem unstable, most of all where that element is among its competing phases.", "r²SCAN can give a metal moments that are too large, or that the real one lacks, and can choose the wrong order."], "caution": "The crystal's structure or ground state is in some doubt; see the notes after the results.", "structure": {"cell": {"a": 9.81, "b": 2.777, "c": 6.796, "beta": 109.45}, "sites": [["Fe", "4i", 0.0255, 0, 0.2735], ["Pt", "4i", 0.3362, 0, 0.3956], ["Pt", "4i", 0.3564, 0, 0.9551]], "relaxed_in": "r²SCAN", "starting_structure": "a calculated one from the Alexandria database"}, "values": {"anisotropy_constant_MJ_per_m3": 1.66, "anisotropy_energy_meV_per_magnetic_atom": 0.45, "easy_axis": "[0.72 0 1]", "hard_axis": "b", "direction_is_clear_of_the_k_point_error": true, "anisotropy_field_T": 3.9, "magnetic_hardness_parameter": 1.34, "bound_on_the_energy_product_kJ_per_m3": 232, "spin_magnetisation_T": 1.08, "orbital_moments_μB": {"spins along [0.72 0 1]": {"Fe": 0.083, "Pt1": 0.082, "Pt2": 0.081}, "spins along [−0.64 0 1]": {"Fe": 0.065, "Pt1": 0.083, "Pt2": 0.076}}}, "ground_state": {"method": "r²SCAN", "program": "dft", "energy_above_hull_meV_per_atom": 43, "magnetic_order": "ferromagnetic"}, "notes_on_the_results": {"notes": ["Spin–orbit coupling is added to the collinear state by second variation. In r²SCAN the spin moments within atomic spheres are Fe 3.41, Pt1 0.38, Pt2 0.37 μB. The magnetic atoms are taken to be those of Fe.", "The easiest direction is [0.72 0 1]. Spins along [−0.64 0 1] cost 0.45 meV per magnetic atom more, and along b, the hardest, 1.74. The barrier between the first two is K = 1.66 MJ/m³, to within about 0.23 from the k-points and how they are summed.", "In meV per magnetic atom, the energy along [−0.64 0 1] less that along [0.72 0 1] is made of +0.46 from spin–orbit coupling in second variation with smearing, +0.01 from removing the smearing and −0.01 from the dipolar fields between the atoms (without a sample's shape). Half the change in each element's spin–orbit energy is Fe +0.29, Pt +0.28. That splits what two elements cause together equally between them, and would add up to the first part if second order were exact.", "Orbital moments are means over a site's atoms, projected on orthogonalised (Löwdin) atomic orbitals, in second variation, and positive where parallel to the atom's spin.", "The dipolar part is summed over the spin density of the run without spin–orbit coupling. It leaves out each atom's field on itself, taking an atom to be all the points that lie nearest to it.", "In its projected form, r²SCAN sees the spin density only along the direction that is being tested, so a tilt of the spins away from that direction has no exchange field.", "The finest k-mesh has 12,960 points. The directions' energies are summed on it by tetrahedra, which have no smearing but converge more slowly with the k-mesh. The density, the spin and orbital moments and the elements' shares have a Gaussian smearing of 0.1 eV. The PAW data and the cutoff, of 627 eV, are the defaults of the DFT code.", "The remaining notes are on the crystal's structure and ground state.", "Another structure of this formula, one from Alexandria in space group I4/mmm, lies 40 meV per atom below the crystal."]}, "run_times": {"this_property": ["r²SCAN single point (6 atoms, 480 k-points, spin-polarised): 34 s on 4 vCPUs (Intel Xeon).", "NumPy and SciPy, dipolar sum over the spin density: 2 s on 4 vCPUs (Intel Xeon).", "r²SCAN single point with force-theorem magnetic anisotropy, continued from the converged state, 2 runs (6 atoms, 480 k-points, spin-polarised): 6.4 min (3,840-point k-mesh for the non-self-consistent bands) and 17 min (12,960-point k-mesh for the non-self-consistent bands) on 4 vCPUs (Intel Xeon).", "Together these used 95 vCPU-minutes."]}}